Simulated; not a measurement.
{"formula": "Pd6AgAu3", "space_group": "P2_1/m", "property": "Mössbauer parameters", "of": {"nucleus": "197Au"}, "method": {"name": "r²SCAN", "program": "dft", "known_error": "Those of linear gold(I) were 11 to 38% too small, and those of square-planar gold(III) up to 1.9 mm/s off, most of all where the measured one is near zero."}, "notes": ["Spin–orbit coupling is left out, which can move the gradients at and beside Au. In our tests it moved some heavy elements' by next to nothing, and Bi's in Bi₂Se₃ by over half.", "Where the asymmetry is near 1, the signs and Vzz's axis say little."], "caution": "Some of these results are doubtful; see the notes after them.", "values": {"sites": {"Au1": {"isomer_shift_mm_per_s": null, "quadrupole_splitting_mm_per_s": -0.06, "Vzz_1e21_V_per_m2": -0.59, "asymmetry": 0.12, "Vzz_axis": "towards a neighbouring Pd"}, "Au2": {"isomer_shift_mm_per_s": null, "quadrupole_splitting_mm_per_s": 0.09, "Vzz_1e21_V_per_m2": 0.79, "asymmetry": 0.88, "Vzz_axis": "along its bonds to Ag and Au"}, "Au3": {"isomer_shift_mm_per_s": null, "quadrupole_splitting_mm_per_s": 0.09, "Vzz_1e21_V_per_m2": 0.71, "asymmetry": 0.99}}}, "structure": {"cell": {"a": 7.422, "b": 4.681, "c": 9.674, "beta": 108.36}, "sites": [["Pd", "2e", 0.0015, 0.25, 0.1676], ["Pd", "2e", 0.1953, 0.25, 0.4645], ["Pd", "2e", 0.3955, 0.25, 0.2626], ["Pd", "2e", 0.6004, 0.25, 0.0644], ["Pd", "2e", 0.8, 0.25, 0.8659], ["Pd", "2e", 0.997, 0.25, 0.6666], ["Ag", "2e", 0.5997, 0.25, 0.5656], ["Au", "2e", 0.1956, 0.25, 0.9659], ["Au", "2e", 0.4018, 0.25, 0.7663], ["Au", "2e", 0.8001, 0.25, 0.3656]], "relaxed_in": "r²SCAN", "starting_structure": "a calculated one from the Alexandria database"}, "ground_state": {"method": "r²SCAN", "program": "dft", "energy_above_hull_meV_per_atom": 28, "magnetic_order": "none"}, "notes_on_the_results": {"notes": ["The parameters are for atoms at rest. Velocities are for the γ ray of 77.3 keV. The splitting has the sign of eQVzz, for the ground level's tabulated quadrupole moment Q of +547 mb (Stone, IAEA, INDC(NDS)-0833, 2021). A site's number counts its element's sites in the structure's order.", "At Au1 the isomer shift comes out as +0.82 mm/s.", "At Au1, a coarser mesh of k-points changes the quadrupole splitting by 0.01 mm/s.", "At Au2 the isomer shift comes out as +0.42 mm/s.", "At Au2, a coarser mesh of k-points changes the quadrupole splitting by 0.01 mm/s.", "At Au3 the isomer shift comes out as +0.73 mm/s.", "At Au3, a coarser mesh of k-points changes the quadrupole splitting by 0.01 mm/s.", "At Au3 the asymmetry is so near 1 that the quadrupole splitting and Vzz have no sign.", "By Löwdin's projections in the DFT code, Au1's d orbitals hold 9.73 electrons, and dxy + dx²−y² − (dxz + dyz)/2 − dz² is +0.01, with z along the axis of Vzz; Au2's d orbitals hold 9.74 electrons, and dxy + dx²−y² − (dxz + dyz)/2 − dz² is +0.01, with z along the axis of Vzz; Au3's d orbitals hold 9.74 electrons, and dxy + dx²−y² − (dxz + dyz)/2 − dz² is 0.00, with z along the axis of Vzz. These counts move charge from anions to cations, so they compare only between sites with like neighbours, and to about 0.03 electron. A positive imbalance makes Vzz more positive, but uneven p orbitals, which aren't counted, often outweigh it.", "The isomer shift is against a source in Pt, from the density at the nucleus by a straight line that is fitted to the measured shifts of 12 sites. It misses those by nearly a fifth of their range, so the shift isn't given as a value."]}, "run_times": {"this_property": ["r²SCAN single point with electric field gradients (20 atoms, 616 k-points): 2.8 min on 16 vCPUs (Intel Xeon).", "r²SCAN single point with electric field gradients on a coarser k-mesh as a check (20 atoms, 270 k-points): 32 s on 16 vCPUs (Intel Xeon).", "r²SCAN single point (20 atoms, 270 k-points): 65 s on 16 vCPUs (Intel Xeon).", "Together these used 70 vCPU-minutes."]}}